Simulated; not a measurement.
{"formula": "Mg3CdSe4", "space_group": "P-43m", "property": "Seebeck coefficient against doping and temperature", "of": {"carriers": "holes"}, "method": {"name": "Boltzmann equation at a constant relaxation time, on r²SCAN's bands with spin–orbit coupling and without rVV10", "program": "The DFT code and BoltzTraP2 26.3.1"}, "notes": ["BoltzTraP2 interpolated the bands from 67 k-points that symmetry leaves distinct, and misses further points near the edges by about 1 meV.", "Each mass is that of one parabolic band with as many holes and the same conductivity or Seebeck coefficient.", "While one sign of carrier conducts, the coefficient depends on how the relaxation time changes with energy, and not on its length. The second set of values has scattering in proportion to the density of states, which in doped crystals missed measurements by more, nearly always falling short, and sometimes had the wrong sign.", "Doping only moves the Fermi level in the static crystal's bands, which is crude at 10²¹ per cm³. Phonon drag and polarons are left out, and whether the crystal can be so doped or so heated isn't calculated.", "The remaining notes are on the crystal's structure and ground state.", "The gap in r²SCAN+rVV10 is typically 20 to 30% too narrow, by our tests."], "caution": "Some of these results are doubtful; see the notes after them.", "structure": {"cell": {"a": 5.97}, "sites": [["Mg", "3c", 0, 0.5, 0.5], ["Cd", "1a", 0, 0, 0], ["Se", "4e", 0.2556, 0.2556, 0.2556]], "relaxed_in": "r²SCAN+rVV10", "starting_structure": "a calculated one, made by putting other elements into a structure from the Materials Project or the Crystallography Open Database and relaxing it with the learned potential PET-OMat"}, "values": {"net_doping_per_cm3": [1e+18, 1e+19, 1e+20, 1e+21], "seebeck_coefficient_microvolt_per_K": {"300 K": [588, 391, 204, 74], "600 K": [695, 497, 303, 139], "900 K": [758, 560, 364, 183]}, "seebeck_coefficient_with_scattering_by_density_of_states_microvolt_per_K": {"300 K": [525, 329, 148, 33], "600 K": [622, 424, 232, 74], "900 K": [681, 483, 288, 112]}, "conductivity_over_relaxation_time_1e18_per_ohm_m_s": {"300 K": [0.022, 0.22, 2.1, 19], "600 K": [0.02, 0.2, 2.0, 18], "900 K": [0.018, 0.18, 1.8, 17]}, "fermi_level_below_the_valence_band_top_eV": {"300 K": [-0.11, -0.05, 0.02, 0.15], "600 K": [-0.28, -0.16, -0.04, 0.13], "900 K": [-0.48, -0.3, -0.12, 0.09]}, "conductivity_mass_in_electron_masses": {"300 K": [1.3, 1.3, 1.3, 1.5], "600 K": [1.4, 1.4, 1.4, 1.6], "900 K": [1.6, 1.6, 1.6, 1.7]}, "seebeck_mass_in_electron_masses": {"300 K": [2.1, 2.1, 2.1, 2.5], "600 K": [2.4, 2.4, 2.4, 2.7], "900 K": [2.6, 2.6, 2.6, 2.8]}, "highest_power_factor_over_relaxation_time_1e10_W_per_m_K2_s": {"300 K": 11, "600 K": 35, "900 K": 56}, "doping_at_that_power_factor_per_cm3": {"300 K": 4e+20, "600 K": 1e+21, "900 K": 1e+21}, "seebeck_coefficient_at_that_power_factor_microvolt_per_K": {"300 K": 112, "600 K": 139, "900 K": 183}, "gap_of_these_bands_eV": 2.54}, "ground_state": {"method": "r²SCAN+rVV10", "program": "dft", "energy_above_hull_meV_per_atom": 19, "magnetic_order": "none"}, "notes_on_the_results": {"notes": ["The bands have a gap of 2.54 eV, against a gap of 2.66 eV without spin–orbit coupling.", "Within 0.3 eV of their top, the valence bands have maxima at Γ (one valley, shared by 2 bands) and at R (one valley, shared by 2 bands, 0.30 eV lower). Valleys with a barrier of under 15 meV between them count as one.", "The highest power factor is sought among the dopings of 10¹⁷ to 10²¹ per cm³ that give the coefficient the carriers' own sign, and leave the Fermi level within 0.5 eV of the gap. At 600 and 900 K it is still rising at one of those limits."], "on_the_method": {"known_error": "In our only tests with gaps over 1 eV in r²SCAN, on three oxides and TiCoSb, whose gaps reach 2.2 eV, it fell short of all 14 measured coefficients, typically by a third."}}, "run_times": {"this_property": ["r²SCAN single point, 2 runs (8 atoms): 6 s (54 k-points) and 11 s (256 k-points) on 4 vCPUs (AMD EPYC).", "r²SCAN single point with band energies, 2 runs (8 atoms, 54 k-points): 6 s (bands at 2 k-points) and 9 s (bands at 19 k-points) on 4 vCPUs.", "r²SCAN+SOC single point with band energies, 3 runs (8 atoms, 54 k-points): from 11 s (bands at 20 k-points) to 28 s (bands at 56 k-points) on 16 vCPUs (AMD EPYC), summing to 58 s.", "BoltzTraP2, band interpolation and Boltzmann transport (8 atoms, 24 bands, 67 irreducible k-points): 4 s on 4 vCPUs (AMD EPYC).", "BoltzTraP2, band interpolation and search for valleys (8 atoms, 24 bands, 67 irreducible k-points): 2 s on 4 vCPUs (AMD EPYC).", "Together these used 18 vCPU-minutes."]}}